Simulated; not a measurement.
{"property": "XPS core-level shifts at a defect", "host": "litharge-type SnO", "formula": "SnO", "space_group": "P4/nmm", "defect": "a vacancy of O next to a vacancy of O", "symbol": "v_O–v_O(+2)", "charge": 2, "series": ["Core-level shifts of the host's atoms around native defects in litharge-type SnO"], "method": "Every value is calculated by DFT, and not measured, in the plane-wave PAW program VASP 6.6.1. The cell has 120 sites, on a lattice from r²SCAN in our DFT code, with one mean-value k-point, a cutoff of 410 eV and the PAW files O and Sn_d. The start is the lowest state of this charge in an earlier search of many sites, shapes and spins, in r²SCAN and HSE06. Its relaxation is in the meta-GGA r²SCAN, as a closed shell. That state's bonds, charges and core levels are used to choose at most three atoms, within 5.5 Å of the defect. On that structure, r²SCAN, the screened hybrid HSE06 and the GGA PBEsol give each one's binding energy as the difference of two total energies (ΔSCF), without and with a whole core hole. Its electron leaves the cell, the valence electrons relax, and the atoms and the other core electrons are held. The hole has no spin, and there is no spin–orbit coupling. Such an energy holds a constant of the PAW file, so only its shift is given, from a reference in the same supercell. Our own code aligns each cell with the perfect one by its far atoms' core levels, and takes out the potential of a charged defect's images, as Kumagai and Oba's point charges (Phys. Rev. B 89, 195205) in the crystal's calculated static permittivity. Bader charges are from critic2, with the smooth valence density summed in the whole density's basins, so they can differ from all-electron ones. The warm-ups start from neutral atoms' density, which in a charged cell draws a harmless warning from VASP's mixer (BRMIX).", "definitions": "A positive shift is to a higher binding energy. It's that between two peaks of one sample, with one Fermi level, in the limit of few defects. A defect that moves the Fermi level also moves all the peaks together, which isn't counted. A charged defect's own potential is counted, with no screening by free carriers or by a nearby defect of the other sign. The initial-state part is from the Kohn–Sham core level in the ground state, and the screening part is the rest, which is negative where the electrons screen the hole better than at the reference. The final state is the one that an SCF with a closed shell reached, and there are no satellites, widths or intensities. Few atoms lie beside a dilute defect, so a shift doesn't show that its peak could be seen. A small v is a vacancy.", "lab_check": "This method missed its lab check, whose mark was a mean miss of 25%. On 36 shifts of a host's atom with one or two known bonds changed, r²SCAN's mean miss was 0.63 eV, or 56% of the measured shifts' mean size (59% in HSE06 and 52% in PBEsol). Of the 34 that were measured at 0.3 eV or more, it gave 33 the right sign and 1 almost no shift, but it gave the smaller shift of Si–H in silicon the wrong sign. All are lines of O, C, Si, Ge or As, so no metal's line was checked, and none was measured at a lone defect in a bulk crystal. They are of the same bond at a surface, at an interface or in a film, where its strain, screening and charge differ. Our shift was too large in 13 of the 14 where our defect was charged (mostly O–H), and too small in 15 of the 22 where it was neutral. On 6 shifts between two forms of a guest, mostly in heavily doped or implanted samples, r²SCAN's mean miss was 2.55 eV (89%), with every sign right. Most of that miss is from two shifts in SiO₂ between forms of opposite charge, which it made about 2.5 times too large.", "known_error": "In our tests in r²SCAN, a cell about twice as large moved 35 shifts at 16 charged defects by a mean 0.02 eV (1.5% of their mean size) and at most 0.08, and 12 shifts at 6 neutral ones by a mean 0.04 eV (6%) and at most 0.15, at a deep defect in silicon. A cutoff of 600 eV with harder PAW files for the light elements moved 20 shifts by a mean 0.01 eV (0.7%). Like atoms' core levels in the perfect cells differ by up to 0.04 eV, and mostly by under 0.01, so a shift of under 0.1 eV means little. Searching 61 defects again, with three times the random moves, found a lower state at 7 of their 183 stable charges (4%).", "notes": ["Any electrons in the empty site are counted in its neighbours' Bader charges, and can be shared out unevenly among like atoms, so only their sum is reliable."], "lines": [{"line": "Sn 3d", "atom": "Sn1", "which": "the Sn whose bonds the defect changes most, or one of several such, which is on or near a site of its own, 2.1 Å from the nearest part of the defect", "neighbours_in_r²SCAN": "2 O at 2.18 to 2.20 Å", "Bader_charge_in_r²SCAN_e": 0.69, "against": "the line of Sn in the perfect crystal", "note": "With the hole the lowest empty level lies only 0.17 eV in PBEsol above the highest filled one, at this k-point, and the far atoms feel only part of the charge that they do of a hole in the perfect crystal (57% in r²SCAN and 51% in PBEsol). So some charge may have fallen towards that hole, or another final state may lie close by, and this shift is less sure.", "shift_eV": {"r²SCAN": -0.29, "HSE06": -0.27, "PBEsol": -0.21}, "agreement_between_methods": "The three methods agree on the sign. They span 0.08 eV, or 31% of their mean size.", "parts_in_r²SCAN_eV": {"initial_state": 0.24, "screening": -0.53}, "alignment_and_images_included_in_r²SCAN_eV": 0.24, "reference_sites_in_r²SCAN": [{"neighbours": "4 O at 2.23 Å", "Bader_charge_e": 1.32}]}, {"line": "O 1s", "atom": "O6", "which": "the O whose bonds the defect changes most, or one of several such, which is on or near a site of its own, 2.4 Å from the nearest part of the defect", "neighbours_in_r²SCAN": "4 Sn at 2.15 to 2.43 Å", "Bader_charge_in_r²SCAN_e": -1.31, "against": "the line of O in the perfect crystal", "shift_eV": {"r²SCAN": 0.26, "HSE06": 0.26, "PBEsol": 0.24}, "agreement_between_methods": "The three methods agree on the sign. They span 0.02 eV, or 8% of their mean size.", "parts_in_r²SCAN_eV": {"initial_state": 0.44, "screening": -0.18}, "alignment_and_images_included_in_r²SCAN_eV": 0.22, "reference_sites_in_r²SCAN": [{"neighbours": "4 Sn at 2.23 Å", "Bader_charge_e": -1.32}]}, {"line": "O 1s", "atom": "O10", "which": "of the O at and around the defect, the one with the largest initial-state shift, which is on or near a site of its own, 2.5 Å from the nearest part of the defect", "neighbours_in_r²SCAN": "4 Sn at 2.17 to 2.36 Å", "Bader_charge_in_r²SCAN_e": -1.31, "against": "the line of O in the perfect crystal", "shift_eV": {"r²SCAN": 0.45, "HSE06": 0.46, "PBEsol": 0.45}, "agreement_between_methods": "The three methods agree on the sign. They span 0.01 eV, or 2% of their mean size.", "parts_in_r²SCAN_eV": {"initial_state": 0.61, "screening": -0.16}, "alignment_and_images_included_in_r²SCAN_eV": 0.23, "reference_sites_in_r²SCAN": [{"neighbours": "4 Sn at 2.23 Å", "Bader_charge_e": -1.32}]}], "structure_in_r²SCAN": {"shape": "A 4-fold site of O is empty. A 4-fold site of O is empty. The two empty sites are 2.69 Å apart.", "largest_force_eV_per_Å": 0.02, "triplet_above_the_closed_shell_at_this_structure_and_k_point_eV": 0.47, "nearest_and_most_shifted_atoms": {"columns": "atom, x, y and z (Å from the defect's middle), Bader charge (e), and initial-state shift (eV; O 1s and Sn 3d) from its own site in the perfect crystal, or for one of the defect's own atoms from its reference", "rows": ["Sn1 -0.851 -0.949 1.150 +0.69 +0.24", "Sn2 0.853 0.949 -1.149 +0.69 +0.25", "Sn3 -2.944 0.889 -1.228 +1.24 +0.51", "Sn4 2.947 -0.889 1.229 +1.24 +0.51", "O5 -2.657 2.646 -0.014 -1.32 +0.44", "O6 2.660 -2.648 0.015 -1.31 +0.44", "Sn7 -0.969 3.047 1.257 +1.25 +0.49", "Sn8 0.973 -3.047 -1.258 +1.24 +0.50", "O9 -0.758 -2.839 0.034 -1.31 +0.61", "O10 0.761 2.839 -0.034 -1.31 +0.61", "O11 -2.748 -0.875 0.072 -1.31 +0.60", "O12 2.751 0.875 -0.070 -1.31 +0.60", "O13 -4.765 0.922 -0.115 -1.31 +0.47", "O14 4.766 -0.921 0.116 -1.31 +0.47", "O15 -1.064 4.861 0.113 -1.31 +0.52", "O16 1.066 -4.862 -0.112 -1.31 +0.52"]}, "primitive_cell_Å": ["3.8079 0.0000 0.0000", "0.0000 3.8079 0.0000", "0.0000 0.0000 4.9387"], "supercell_matrix": [[-1, -2, 2], [2, 1, 2], [-2, 3, 0]], "nearest_image_Å": 13}, "run_times": ["r²SCAN relaxation in VASP, with core levels and a triplet's single point (118 atoms): 1,196 s on 16 vCPUs (AMD EPYC).", "r²SCAN relaxation of the perfect cell in VASP, with core levels (120 atoms): 358 s on 16 vCPUs (Intel Xeon).", "r²SCAN single point in VASP, and its Bader charges in critic2, 2 runs (118 to 120 atoms): 309 to 560 s each on 16 vCPUs (AMD EPYC).", "r²SCAN single points without a core hole and with each, in VASP, from a semilocal warm-up, 3 runs (118 to 120 atoms): 776 to 1,772 s each on 16 vCPUs (AMD EPYC, Intel Xeon).", "HSE06 single point without a core hole, in VASP, from a semilocal warm-up, 2 runs (118 to 120 atoms): 1,122 to 1,344 s each on 16 vCPUs (AMD EPYC, Intel Xeon).", "HSE06 single point with a core hole, in VASP, from a semilocal warm-up, 5 runs (118 to 120 atoms): 1,395 to 2,162 s each on 16 vCPUs (AMD EPYC, Intel Xeon).", "PBEsol single points without a core hole and with each, in VASP, from a semilocal warm-up, 3 runs (118 to 120 atoms): 269 to 398 s each on 16 vCPUs (AMD EPYC, Intel Xeon).", "PBEsol single point without a core hole, in VASP, from a semilocal warm-up (120 atoms): 191 s on 16 vCPUs (AMD EPYC)."]}